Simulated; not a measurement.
{"formula": "Sr2NiPd3Ga4", "space_group": "P-4m2", "property": "optical response and colour of a metal", "method": {"name": "r²SCAN", "program": "dft", "known_error": "In our tests on 21 metals, its reflectance near 633 nm missed the measured one by 4 percentage points in the median, but by 19 to 28 in copper, TiN and AuAl₂, and in an earlier test by 38 in VN."}, "notes": ["The spectrum is that of independent particles, without local fields or spin–orbit coupling. The free electrons' damping isn't calculated, but taken as 0.1 eV. The transitions between bands are smeared by 0.1 eV, and their lifetimes, which would smooth peaks and dips, are left out.", "A reflectance is a flat surface's at normal incidence, and the colour is that of its mirror reflection in daylight. They and ε are means over polarisations. The film is free-standing and has that mean ε, and the sunlight is AM1.5G. The sphere is far smaller than the wavelength, and a value for a range is a mean over photon energy.", "The lowest plasmon is taken as the first energy at which ε₁ rises through zero with an ε₂ under 2, or under 5 if that zero is sharp. The strongest peak of energy loss can lie far higher. Over 8 eV ε₁ often grazes zero, so the plasmon can be many eV wide, and another zero could have counted. Its energy hasn't been tested against measurement."], "values": {"unscreened_plasma_energy_of_free_electrons_eV": 4.89, "least_unscreened_plasma_energy_over_polarisations_eV": 3.52, "polarisation_of_plasmon_and_onset": "across c", "lowest_plasmon_eV": 12.09, "interband_onset_eV": null, "reflectance_percent": {"450 nm": 61, "550 nm": 65, "633 nm": 69, "650 nm": 69}, "permittivity_at_633_nm": {"ε1": -11, "ε2": 12}, "interband_ε2": {"0.5 eV": 91, "0.75 eV": 55, "1 eV": 35, "1.25 eV": 24, "1.5 eV": 20, "2 eV": 11, "3 eV": 4.9, "5 eV": 4.2}, "plasmonic_quality_−ε1/ε2_at_633_nm": 0.92, "colour_CIELAB": {"L*": 85, "a*": 1, "b*": 5, "C*": 5}, "sunlight_absorbed_by_an_opaque_piece_percent": 29, "daylight_through_a_10_nm_film_percent": 36, "width_of_hyperbolic_range_eV": 0.0, "absorption_of_a_small_sphere_in_water_um2_per_um3": {"400 to 700 nm": 31, "700 to 1350 nm": 4.1}, "mean_interband_ε2_from_800_to_2500_nm": 41}, "structure": {"cell": {"a": 4.402, "c": 10.032}, "sites": [["Sr", "2g", 0, 0.5, 0.2418], ["Ni", "1a", 0, 0, 0], ["Pd", "1b", 0.5, 0.5, 0], ["Pd", "2g", 0, 0.5, 0.6315], ["Ga", "1c", 0.5, 0.5, 0.5], ["Ga", "1d", 0, 0, 0.5], ["Ga", "2g", 0, 0.5, 0.8876]], "relaxed_in": "r²SCAN", "starting_structure": "a calculated one from the Alexandria database"}, "ground_state": {"method": "r²SCAN", "program": "dft", "energy_above_hull_meV_per_atom": 46, "magnetic_order": "none"}, "notes_on_the_results": {"notes": ["The free electrons' plasma energy is 4.89 eV (5.4 across c and 3.5 along c). The plasmon is given for light polarised across c, where the crystal conducts best. That polarisation's ε₁ first rises through zero at 4.72 eV, but with an ε₂ of 4.0 that is too damped to count as a plasmon. With such a loss a zero counts only if its width is under a fifth of its energy, and this one's width is more than that energy. The lowest zero that is sharp, or has little loss, is the plasmon at 12.09 eV.", "For light polarised across c, the ε₂ of the transitions between bands is already over 1 at 0.3 eV, the lowest energy that is looked at, so no onset is given. A clear window, in which it stays under 1 just above the plasmon, is looked for only where the plasmon lies under 5 eV.", "At 633 nm, depending on the polarisation, it reflects 70% across c and 67% along c, a contrast of 3 points.", "The absorption of a small sphere of it in water has no strong, clear peak between 0.5 and 5 eV, but rises to 73 μm² per μm³ by 5 eV. The sphere's plasmon needs ε₁ near −3.5 and a small ε₂.", "From 5.45 eV to 7.13 eV, ε₁ is negative for one polarisation and positive for another, and that is the widest of several such stretches. But to count as hyperbolic it has to be larger in size than ε₂ in both, and no such range is 0.05 eV wide. Within that stretch it comes nearest at 5.91 eV, where ε is 0.48 + 4.0i across c and −0.50 + 4.3i along c."]}, "run_times": {"this_property": ["r²SCAN single point with independent-particle optics (10 atoms, 294 k-points, 147-point k-mesh for the optics, 163 bands, k·p interpolation between the k-points): 2.1 min on 4 vCPUs (AMD EPYC)."]}}